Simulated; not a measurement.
{"formula": "Cs2NaMg2H7", "space_group": "I4/mmm", "property": "band gap", "method": {"name": "HSE06, without phonons or spin–orbit coupling, but for the values that name the coupling", "program": "dft", "known_error": "In our tests on crystals other than halides to which it gave 4 to 6 eV, HSE06 missed 14 measured band gaps by 0.4 eV on average, nearly always too narrow, and 28 edges of absorption by as much, either way."}, "notes": ["HSE06's band edges were sought on its k-mesh, at points where the ground state's bands lie at or near their edges, and where its own levels pointed to a narrower gap. So a place that symmetry doesn't fix is usually taken from those bands, and is only rough.", "Coordinates of k are in the reciprocal axes of the conventional cell."], "values": {"band_gap_eV": 4.04, "gap_type": "indirect, but nearly direct", "valence_top_at": "near k = (0.46, 0, 0)", "conduction_bottom_at": "near k = (0.33, 0.33, 0)", "least_direct_gap_eV": 4.05, "least_direct_gap_at": "zone-boundary point k = (0.5, 0, 0.5)", "band_gap_with_spin_orbit_eV": 4.04}, "structure": {"cell": {"a": 4.084, "c": 22.3}, "sites": [["Cs", "4e", 0, 0, 0.1838], ["Na", "2a", 0, 0, 0], ["Mg", "4e", 0, 0, 0.4169], ["H", "2b", 0, 0, 0.5], ["H", "4e", 0, 0, 0.3299], ["H", "8g", 0, 0.5, 0.0824]], "relaxed_in": "r²SCAN+rVV10", "starting_structure": "a calculated one from the Alexandria database"}, "ground_state": {"method": "r²SCAN+rVV10", "program": "dft", "energy_above_hull_meV_per_atom": 39, "band_gap_eV": 3.51, "magnetic_order": "none"}, "notes_on_the_results": {"notes": ["Spin–orbit coupling doesn't change the gap in r²SCAN on this structure, and so is taken not to change HSE06's."]}, "run_times": {"this_property": ["HSE06 single point with band energies (12 atoms, 25 k-points, bands at 7 k-points): 11 s on 16 vCPUs (Intel Xeon).", "r²SCAN single point, 2 runs (12 atoms): 7 s (49 k-points) and 8 s (243 k-points) on 4 vCPUs (Intel Xeon).", "r²SCAN single point with band energies, 3 runs (12 atoms, 49 k-points): from 8 s (bands at 24 k-points) to 12 s (bands at 53 k-points) on 4 vCPUs (Intel Xeon), summing to 29 s.", "r²SCAN+SOC single point with band energies (12 atoms, 49 k-points, with a search for the band edges over many further k-points): 8 s on 16 vCPUs (Intel Xeon).", "Together these used 8.0 vCPU-minutes.", "Of these, the runs added for a study of the band edges with spin–orbit coupling (methods run: r²SCAN, r²SCAN+SOC) used 5.1 vCPU-minutes.", "A calculation may also rest on runs that weren't added for it."]}}